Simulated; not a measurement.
{"series": "Binding of C₂H₃O₂⁻, to give M(III) with 3 × acetate, at a net charge of 0", "what_changes": "the element M", "about": "These values are gathered from the members' own records, and the series may have further members that aren't given here. A pair of members is compared in the methods that have both. The methods disagree on it if two put it in opposite orders, each by more than any stated margin, and it's otherwise too close to tell if one is within that margin. Signs are counted likewise. A percentage is null where the mean size is within the margin. Agreement between methods doesn't show that they're right.", "quantities": [{"quantity": "log₁₀ K of binding, with 12 outer waters", "methods_and_checks": ["Single points in def2-TZVPD and SMD water, with any CCSD(T) in a local approximation (DLPNO) and near its basis limit, on B3LYP-D4's structures and vibrations of the lowest forms that a learned potential proposed, at 25 °C. Any CCSD(T) has ωB97M-V's outer waters. All methods share their arrangements, which scatter by about 6 kJ/mol a solute, so small differences between members may be chance. Against 553 binding constants that were measured, or follow from measured constants, ωB97M-V's values with 12 outer waters were 2.5 powers of ten off on average (50% of their mean size), with a mean error of +1.8. The other methods' average misses were: PBE0-D3(BJ) 3.3, r²SCAN-D4 2.9, CCSD(T) 2.5 (on 131). Between like-charged cases that differ only in the ion or the ligand, the 2741 changes were off by 67% of their measured mean size, and 92% of the 1754 of a power of ten or more had the right sign. Within one oxidation state, the 2708 changes were off by 67% of their measured mean size, and 92% of the 1736 of a power of ten or more had the right sign. The check of ωB97M-V, whose marks were 2 powers of ten, 50% and 85%, was missed."], "members": [{"member": "Al", "note": "[Al(C₂H₃O₂)₂(H₂O)₄]⁺ + C₂H₃O₂⁻ ⇌ [Al(C₂H₃O₂)₃(H₂O)₃] + H₂O.", "ωB97M-V": 0.1, "PBE0-D3(BJ)": 1.1, "r²SCAN-D4": 0.0, "CCSD(T)": 0.0}, {"member": "Fe", "note": "[Fe(C₂H₃O₂)₂(H₂O)₄]⁺ + C₂H₃O₂⁻ ⇌ [Fe(C₂H₃O₂)₃(H₂O)₃] + H₂O.", "ωB97M-V": 3.1, "PBE0-D3(BJ)": 3.5, "r²SCAN-D4": 2.8}, {"member": "Ga", "note": "[Ga(C₂H₃O₂)₂(H₂O)₄]⁺ + C₂H₃O₂⁻ ⇌ [Ga(C₂H₃O₂)₃(H₂O)₃] + H₂O.", "ωB97M-V": 2.2, "PBE0-D3(BJ)": 3.4, "r²SCAN-D4": 2.9}, {"member": "Ru", "note": "[Ru(C₂H₃O₂)₂(H₂O)₄]⁺ + C₂H₃O₂⁻ ⇌ [Ru(C₂H₃O₂)₃(H₂O)₃] + H₂O.", "ωB97M-V": 1.8, "PBE0-D3(BJ)": 1.7, "r²SCAN-D4": 1.9}, {"member": "In", "note": "[In(C₂H₃O₂)₂(H₂O)₄]⁺ + C₂H₃O₂⁻ ⇌ [In(C₂H₃O₂)₃(H₂O)₃] + H₂O.", "ωB97M-V": 3.1, "PBE0-D3(BJ)": 3.5, "r²SCAN-D4": 3.3}, {"member": "Ce", "note": "[Ce(C₂H₃O₂)₂(H₂O)₆]⁺ + C₂H₃O₂⁻ ⇌ [Ce(C₂H₃O₂)₃(H₂O)₄] + 2 H₂O.", "ωB97M-V": 0.9, "PBE0-D3(BJ)": 0.4, "r²SCAN-D4": 1.0}], "agreement": {"margin": 0.5, "all methods": {"on_each_member's_sign": {"agree": 4, "disagree": 0, "too_close_to_tell": 2}, "on_each_pair's_order": {"agree": 10, "disagree": 1, "too_close_to_tell": 4}}, "PBE0-D3(BJ) against ωB97M-V": {"on_each_member's_sign": {"agree": 4, "disagree": 0, "too_close_to_tell": 2}, "on_each_pair's_order": {"agree": 10, "disagree": 1, "too_close_to_tell": 4}, "mean_difference": 0.4, "mean_absolute_difference_as_percent_of_the_mean_size": 32.1, "mean_absolute_difference_in_changes_between_members_as_percent_of_their_mean_size": 53.6}, "r²SCAN-D4 against ωB97M-V": {"on_each_member's_sign": {"agree": 5, "disagree": 0, "too_close_to_tell": 1}, "on_each_pair's_order": {"agree": 11, "disagree": 0, "too_close_to_tell": 4}, "mean_difference": 0.117, "mean_absolute_difference_as_percent_of_the_mean_size": 13.4, "mean_absolute_difference_in_changes_between_members_as_percent_of_their_mean_size": 26.8}}}, {"quantity": "log₁₀ K of binding, with no outer waters", "methods_and_checks": ["Single points in def2-TZVPD and SMD water, with any CCSD(T) in a local approximation (DLPNO) and near its basis limit, on B3LYP-D4's structures and vibrations of the lowest forms that a learned potential proposed, at 25 °C. Each species' form was chosen by ωB97M-V, allowing for outer waters, and so needn't be its lowest without them, or in another method. Against 553 binding constants that were measured, or follow from measured constants, ωB97M-V's values with no outer waters were 9.3 powers of ten off on average (185% of their mean size), with a mean error of +9.3. The other methods' average misses were: PBE0-D3(BJ) 10.0, r²SCAN-D4 10.1, LC-ωPBE-D3(BJ) 10.4, CCSD(T) 9.1 (on 188). Between like-charged cases that differ only in the ion or the ligand, the 2741 changes were off by 121% of their measured mean size, and 93% of the 1754 of a power of ten or more had the right sign. Within one oxidation state, the 2708 changes were off by 120% of their measured mean size, and 93% of the 1736 of a power of ten or more had the right sign. The check of ωB97M-V, whose marks were 2 powers of ten, 50% and 85%, was missed."], "members": [{"member": "Al", "note": "[Al(C₂H₃O₂)₂(H₂O)₄]⁺ + C₂H₃O₂⁻ ⇌ [Al(C₂H₃O₂)₃(H₂O)₃] + H₂O.", "ωB97M-V": 9.6, "PBE0-D3(BJ)": 9.9, "r²SCAN-D4": 10.4, "LC-ωPBE-D3(BJ)": 9.6, "CCSD(T)": 9.4}, {"member": "Fe", "note": "[Fe(C₂H₃O₂)₂(H₂O)₄]⁺ + C₂H₃O₂⁻ ⇌ [Fe(C₂H₃O₂)₃(H₂O)₃] + H₂O.", "ωB97M-V": 9.8, "PBE0-D3(BJ)": 10.2, "r²SCAN-D4": 11.0, "LC-ωPBE-D3(BJ)": 9.8}, {"member": "Ga", "note": "[Ga(C₂H₃O₂)₂(H₂O)₄]⁺ + C₂H₃O₂⁻ ⇌ [Ga(C₂H₃O₂)₃(H₂O)₃] + H₂O.", "ωB97M-V": 9.5, "PBE0-D3(BJ)": 9.8, "r²SCAN-D4": 10.4, "LC-ωPBE-D3(BJ)": 9.4}, {"member": "Ru", "note": "[Ru(C₂H₃O₂)₂(H₂O)₄]⁺ + C₂H₃O₂⁻ ⇌ [Ru(C₂H₃O₂)₃(H₂O)₃] + H₂O.", "ωB97M-V": 10.7, "PBE0-D3(BJ)": 11.5, "r²SCAN-D4": 12.4, "LC-ωPBE-D3(BJ)": 10.7}, {"member": "In", "note": "[In(C₂H₃O₂)₂(H₂O)₄]⁺ + C₂H₃O₂⁻ ⇌ [In(C₂H₃O₂)₃(H₂O)₃] + H₂O.", "ωB97M-V": 8.7, "PBE0-D3(BJ)": 9.1, "r²SCAN-D4": 9.6, "LC-ωPBE-D3(BJ)": 8.6}, {"member": "Ce", "note": "[Ce(C₂H₃O₂)₂(H₂O)₆]⁺ + C₂H₃O₂⁻ ⇌ [Ce(C₂H₃O₂)₃(H₂O)₄] + 2 H₂O.", "ωB97M-V": 5.1, "PBE0-D3(BJ)": 5.0, "r²SCAN-D4": 5.6, "LC-ωPBE-D3(BJ)": 5.4}], "agreement": {"margin": 0.5, "all methods": {"on_each_member's_sign": {"agree": 6, "disagree": 0}, "on_each_pair's_order": {"agree": 12, "disagree": 0, "too_close_to_tell": 3}}, "PBE0-D3(BJ) against ωB97M-V": {"on_each_member's_sign": {"agree": 6, "disagree": 0}, "on_each_pair's_order": {"agree": 12, "disagree": 0, "too_close_to_tell": 3}, "mean_difference": 0.35, "mean_absolute_difference_as_percent_of_the_mean_size": 4.3, "mean_absolute_difference_in_changes_between_members_as_percent_of_their_mean_size": 15.6}, "r²SCAN-D4 against ωB97M-V": {"on_each_member's_sign": {"agree": 6, "disagree": 0}, "on_each_pair's_order": {"agree": 12, "disagree": 0, "too_close_to_tell": 3}, "mean_difference": 1.0, "mean_absolute_difference_as_percent_of_the_mean_size": 11.2, "mean_absolute_difference_in_changes_between_members_as_percent_of_their_mean_size": 22.9}, "LC-ωPBE-D3(BJ) against ωB97M-V": {"on_each_member's_sign": {"agree": 6, "disagree": 0}, "on_each_pair's_order": {"agree": 12, "disagree": 0, "too_close_to_tell": 3}, "mean_difference": 0.0167, "mean_absolute_difference_as_percent_of_the_mean_size": 0.9, "mean_absolute_difference_in_changes_between_members_as_percent_of_their_mean_size": 7.3}}}, {"quantity": "the product's shortest bond from the centre to that ligand, in Å", "methods_and_checks": ["B3LYP-D4 in C-PCM water, with no outer waters. Each species' form was chosen by ωB97M-V, allowing for outer waters, and so needn't be its lowest without them, or in another method."], "members": [{"member": "Al", "note": "In [Al(C₂H₃O₂)₃(H₂O)₃].", "B3LYP-D4": 1.881}, {"member": "Fe", "note": "In [Fe(C₂H₃O₂)₃(H₂O)₃].", "B3LYP-D4": 1.972}, {"member": "Ga", "note": "In [Ga(C₂H₃O₂)₃(H₂O)₃].", "B3LYP-D4": 1.967}, {"member": "Ru", "note": "In [Ru(C₂H₃O₂)₃(H₂O)₃].", "B3LYP-D4": 2.016}, {"member": "In", "note": "In [In(C₂H₃O₂)₃(H₂O)₃].", "B3LYP-D4": 2.16}, {"member": "Ce", "note": "In [Ce(C₂H₃O₂)₃(H₂O)₄].", "B3LYP-D4": 2.443}]}]}